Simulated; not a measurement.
{"formula": "Na3Nd(BO3)2", "space_group": "P2_1/c", "property": "dielectric response", "method": {"name": "r²SCAN perturbation theory, at 0 K", "program": "our DFT code", "known_error": "In our tests against measurements, in r²SCAN, electronic permittivities of main-group and closed-shell compounds were typically 4% too high (65 crystals), and static ones under 20 were 4% off (85, mostly measured at room temperature); in oxides with 4f in the core, three electronic ones were within 7% and four static ones under 30 were 1 to 22% off."}, "notes": ["The indices and the reflectance, at normal incidence, hold well below the gap and above the vibrations, and the polarisability is by Clausius and Mossotti's relation. A single permittivity is a mean over directions, and the single index and the reflectance follow from the mean electronic permittivity. The principal indices are listed lowest first, and the birefringence is their spread.", "Tensors have x along a and y in the plane of a and b, and a Born tensor is that of the atom at its site's listed position, with a row for each direction of the field. An element's sites are numbered in the structure's order.", "The listed frequencies are harmonic, at Γ and transverse, with each degenerate set given once. Stability away from Γ wasn't calculated.", "The remaining notes are on the crystal's structure and ground state.", "Nd is calculated as trivalent, with its 4f electrons held in the core, so their moment and levels are left out. Its PAW file is pslibrary's, regenerated with an added f projector that was set by agreement with VASP.", "The gap in r²SCAN is usually too narrow, but the 4f levels that are left out, above all Pr's and Tb's, can really lie inside a wide gap, and make the real one narrower still."], "values": {"static_permittivity": 9.72, "electronic_permittivity": 2.75, "ionic_permittivity": 6.97, "refractive_index": 1.66, "principal_refractive_indices": [1.63, 1.666, 1.677], "birefringence": 0.047, "reflectance_below_the_gap": 0.061, "electronic_polarisability_Å3_per_formula_unit": 12.9, "static_permittivity_tensor": [[12.0, 0, 1.07], [0, 9.72, 0], [1.07, 0, 7.41]], "electronic_permittivity_tensor": [[2.8, 0, -0.04], [0, 2.78, 0], [-0.04, 0, 2.67]], "born_charges_e": [{"site": "Na1", "mean": 1.09, "tensor": [[1.03, 0.04, 0.04], [0.02, 1.13, 0.08], [0.12, 0.05, 1.12]]}, {"site": "Na2", "mean": 1.1, "tensor": [[1.08, 0.04, 0.03], [0, 1.08, -0.06], [0.05, -0.01, 1.15]]}, {"site": "Na3", "mean": 1.07, "tensor": [[1.06, -0.03, -0.04], [-0.04, 1.04, 0.06], [-0.09, 0.03, 1.11]]}, {"site": "Nd", "mean": 3.74, "tensor": [[4.09, -0.17, -0.01], [-0.19, 3.65, -0.19], [-0.11, -0.1, 3.47]]}, {"site": "B1", "mean": 1.93, "tensor": [[3.15, -0.02, -0.26], [-0.15, 1.79, -0.82], [0.04, -0.97, 0.85]]}, {"site": "B2", "mean": 1.69, "tensor": [[0.59, 0.61, -0.23], [0.7, 2.4, -0.23], [-0.28, -0.22, 2.07]]}, {"site": "O1", "mean": -1.89, "tensor": [[-3.45, -0.05, 0.08], [-0.09, -1.17, -0.07], [-0.1, -0.09, -1.06]]}, {"site": "O2", "mean": -1.72, "tensor": [[-2.22, -0.24, 0.17], [-0.13, -1.67, 0.43], [0.11, 0.5, -1.28]]}, {"site": "O3", "mean": -1.87, "tensor": [[-2.06, -0.19, -0.08], [-0.16, -1.77, -0.63], [-0.1, -0.68, -1.76]]}, {"site": "O4", "mean": -1.68, "tensor": [[-1.14, 0.35, -0.01], [0.4, -2.17, -0.11], [0.01, -0.15, -1.72]]}, {"site": "O5", "mean": -1.72, "tensor": [[-1.09, -0.25, 0.21], [-0.34, -2.05, 0.22], [0.21, 0.22, -2.02]]}, {"site": "O6", "mean": -1.75, "tensor": [[-1.05, -0.25, 0.09], [-0.37, -2.26, 0.18], [0.14, 0.13, -1.93]]}], "infrared_active_frequencies_cm-1": [64, 82, 84, 88, 107, 107, 107, 119, 121, 131, 142, 148, 149, 153, 156, 170, 174, 174, 183, 184, 186, 195, 196, 208, 219, 221, 227, 229, 233, 234, 242, 249, 254, 257, 264, 274, 284, 288, 294, 300, 306, 309, 328, 332, 338, 572, 575, 608, 617, 623, 625, 653, 660, 745, 746, 758, 760, 912, 919, 928, 929, 1190, 1201, 1221, 1233, 1299, 1301, 1325, 1346], "permittivity_that_each_adds": [0.64, 0.02, 0.28, 0.78, 0.0, 0.69, 0.0, 0.01, 0.0, 0.01, 0.0, 0.12, 0.04, 0.16, 0.11, 0.12, 0.02, 0.07, 0.15, 0.12, 0.0, 0.01, 0.17, 0.38, 0.01, 0.18, 0.23, 0.03, 0.19, 0.03, 0.07, 0.28, 0.28, 0.08, 0.41, 0.0, 0.12, 0.15, 0.14, 0.1, 0.1, 0.05, 0.03, 0.13, 0.02, 0.0, 0.01, 0.03, 0.01, 0.01, 0.01, 0.0, 0.0, 0.0, 0.02, 0.01, 0.0, 0.0, 0.0, 0.0, 0.0, 0.07, 0.01, 0.01, 0.06, 0.11, 0.0, 0.05, 0.02], "other_optical_frequencies_cm-1": [69, 70, 80, 87, 91, 107, 108, 116, 119, 125, 126, 132, 140, 146, 151, 159, 166, 169, 172, 176, 181, 187, 190, 196, 202, 204, 210, 214, 222, 225, 232, 238, 245, 246, 248, 266, 267, 274, 279, 285, 285, 299, 301, 306, 320, 328, 339, 346, 583, 588, 608, 623, 629, 630, 639, 654, 749, 750, 759, 760, 914, 919, 931, 932, 1196, 1210, 1224, 1266, 1298, 1309, 1310, 1316], "highest_polar_longitudinal_frequency_cm-1": 1399}, "structure": {"cell": {"a": 6.624, "b": 8.756, "c": 12.047, "beta": 122.68}, "sites": [["Na", "4e", 0.0799, 0.1843, 0.1051], ["Na", "4e", 0.0811, 0.06, 0.3894], ["Na", "4e", 0.3236, 0.7323, 0.8427], ["Nd", "4e", 0.4868, 0.6157, 0.6442], ["B", "4e", 0.0826, 0.1012, 0.8618], ["B", "4e", 0.3651, 0.5672, 0.1237], ["O", "4e", 0.1129, 0.6028, 0.6286], ["O", "4e", 0.1229, 0.2169, 0.7982], ["O", "4e", 0.2468, 0.5197, 0.4118], ["O", "4e", 0.2895, 0.081, 0.6158], ["O", "4e", 0.3123, 0.6513, 0.015], ["O", "4e", 0.4913, 0.6358, 0.2477]], "relaxed_in": "r²SCAN", "starting_structure": "a measured one from the Crystallography Open Database"}, "ground_state": {"method": "r²SCAN", "program": "our DFT code", "energy_above_hull_meV_per_atom": 0, "magnetic_order_without_4f_moments": "none"}, "notes_on_the_results": {"notes": ["Of the 6.97 that the ions add to the mean permittivity, 0.78 comes from the vibration at 88 cm⁻¹ (kinetic energy 47% O, 39% Na and 10% Nd), 0.69 from that at 107 cm⁻¹ (82% Na) and 0.64 from that at 64 cm⁻¹ (66% O and 20% Na). The polar vibrations' mean frequency, weighted by what each adds and taken over inverse squares, is 124 cm⁻¹.", "The lowest optical vibration's kinetic energy is 66% O and 20% Na, and the highest one's 73% B and 27% O.", "The structure's symmetry forbids piezoelectricity."]}, "run_times": {"this_property": ["Our DFT code, r²SCAN DFPT Γ-point phonons, permittivity and Born charges with their ground state (48 atoms, 24 k-points): 68 min on 16 vCPUs (Intel Xeon)."]}}